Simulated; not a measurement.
{"formula": "C7H5NO5Pb", "space_group": "P2_1/c", "property": "relaxed structure and formation energy", "method": {"name": "r²SCAN+rVV10", "program": "our DFT code", "known_error": "On molecular and organic crystals with hydrogen in our tests, none with a Hubbard U, it put 14 formation energies 0.1 eV per atom below their measured enthalpies, and made volumes 5% too small, on average. Its competing phases and elements may have used any of our builds. Put on one zero, their energies agreed within 0.13 meV per atom in nine of ten, but about one magnetic run in fifty ended in another state."}, "notes": ["The values with spin–orbit coupling rest on a further run, with no atom moved. All the others leave it out. In our tests on six compounds, our DFT code and VASP differed by 0.01 eV per atom on average in the coupling's effect on the formation energy.", "The hull is built from a list of measured and predicted phases of these elements, in the same method. Most of those were relaxed by a learned potential and then loosely by DFT, which in a few left the potential's cell as it was.", "Without spin–orbit coupling, which lowers free atoms of Tl, Pb, Bi and Po, the cohesive energy is too high.", "The formation energy leaves out zero-point energy, which matters with so much hydrogen.", "An organic compound can lie far above the hull and still keep, since its bonds change only over high barriers.", "The groups are judged by their atoms' distances, and leave out bonds to metals.", "A label such as H1 counts that element's sites, in the structure's order.", "The formation energy is relative to N₂ molecules, H₂ molecules, fcc Pb, graphite and O₂ molecules.", "Our list of phases has no other structure of this formula, so none was compared.", "The gap in r²SCAN+rVV10 is typically 20 to 30% too narrow, by our tests."], "values": {"formation_energy_eV_per_atom": -0.63, "energy_above_hull_meV_per_atom": 155, "cohesive_energy_eV_per_atom": 5.25, "band_gap_eV": 2.73, "gap_is_direct": false, "least_direct_gap_eV": 2.84, "density_g_per_cm3": 3.34, "volume_Å3_per_atom": 10.22, "magnetic_order": "none", "formation_energy_with_spin_orbit_eV_per_atom": -0.613, "band_gap_with_spin_orbit_eV": 2.7, "least_direct_gap_with_spin_orbit_eV": 2.81, "covalent_groups_of_non_metals_per_formula_unit": {"C7H3NO4": 1, "H2O": 1}, "dimensions_of_bonding": 3, "is_polar": false, "nearest_neighbours_Å": {"H–O": 0.98, "H–C": 1.08, "C–O": 1.25, "N–C": 1.33, "C–C": 1.38, "Pb–O": 2.45}, "neighbours": {"N": "2 C at 1.33 and 1.34 Å (119° apart) and 1 Pb at 2.51 Å", "H1, H2 and H4": "1 C at 1.08 Å", "H3": "1 O at 0.98 Å, facing 1 O at 1.80 Å (O–H···O 173°)", "H5": "1 O at 0.99 Å, facing 1 O at 1.70 Å (O–H···O 175°)", "Pb": "6 O at 2.45 to 2.87 Å and 1 N at 2.51 Å [1 more O at 3.14 Å]", "C1": "3 C (2 at 1.39 and 1 at 1.50 Å)", "C2 and C7": "2 O at 1.25 to 1.27 Å (125° apart) and 1 C at 1.50 to 1.51 Å", "C3": "1 H at 1.08 Å, 1 N at 1.33 Å and 1 C at 1.39 Å (N–C–C 122°)", "C4 and C5": "1 H at 1.08 Å and 2 C at 1.38 to 1.39 Å (C–C–C 119°)", "C6": "1 N at 1.34 Å and 2 C at 1.39 and 1.51 Å", "O1 and O4": "1 C at 1.26 to 1.27 Å and 1 Pb at 2.47 to 2.52 Å (C–O–Pb 109 to 118°)", "O2": "1 C at 1.26 Å and 1 Pb at 2.87 Å (C–O–Pb 118°)", "O3": "2 H at 0.98 and 0.99 Å (108° apart) and 1 Pb at 2.45 Å", "O5": "1 C at 1.25 Å and 2 Pb at 2.76 and 2.83 Å"}, "shortest_distances_of_other_pairs_Å": {"Pb–C": 3.12}, "lowest_mixture_of_other_formulas": [{"formula": "(NH4)2CO3·H2O", "space_group": "Pnma", "share_of_atoms": 0.447, "formation_energy_eV_per_atom": -0.855, "structure_is_from": "OQMD"}, {"formula": "C", "share_of_atoms": 0.289}, {"formula": "PbCO3", "space_group": "Pnma", "share_of_atoms": 0.263, "formation_energy_eV_per_atom": -1.531, "structure_is_from": "the Materials Project"}], "energy_above_that_mixture_meV_per_atom": 155}, "structure": {"cell": {"a": 10.827, "b": 11.081, "c": 6.474, "beta": 90.03}, "sites": [["N", "4e", 0.2293, 0.0717, 0.154], ["H", "4e", 0.0466, 0.0194, 0.1577], ["H", "4e", 0.1154, 0.1001, 0.6074], ["H", "4e", 0.2473, 0.5948, 0.1741], ["H", "4e", 0.3419, 0.1477, 0.6082], ["H", "4e", 0.3873, 0.5529, 0.1555], ["Pb", "4e", 0.3135, 0.636, 0.7186], ["C", "4e", 0.0638, 0.2129, 0.1291], ["C", "4e", 0.0724, 0.738, 0.3687], ["C", "4e", 0.1086, 0.0957, 0.1452], ["C", "4e", 0.1482, 0.1923, 0.6179], ["C", "4e", 0.2732, 0.2181, 0.6196], ["C", "4e", 0.3102, 0.1624, 0.1401], ["C", "4e", 0.4454, 0.1316, 0.1548], ["O", "4e", 0.1025, 0.6522, 0.8592], ["O", "4e", 0.1473, 0.6507, 0.3747], ["O", "4e", 0.3101, 0.566, 0.0773], ["O", "4e", 0.4734, 0.029, 0.2288], ["O", "4e", 0.4789, 0.7092, 0.4053]], "relaxed_in": "r²SCAN+rVV10", "before_relaxation": {"source": "a measured one from the Crystallography Open Database", "space_group": "P2_1/c", "cell": {"a": 10.834, "b": 11.21, "c": 6.657, "beta": 90.7}, "sites": [["N", "4e", 0.228, 0.0734, 0.1581], ["H", "4e", 0.0531, 0.032, 0.1553], ["H", "4e", 0.1146, 0.1178, 0.6219], ["H", "4e", 0.257, 0.593, 0.138], ["H", "4e", 0.3249, 0.1584, 0.6207], ["H", "4e", 0.384, 0.557, 0.111], ["Pb", "4e", 0.316, 0.6323, 0.7086], ["C", "4e", 0.0597, 0.2103, 0.1395], ["C", "4e", 0.0759, 0.7331, 0.3526], ["C", "4e", 0.1077, 0.096, 0.1516], ["C", "4e", 0.1427, 0.1961, 0.6292], ["C", "4e", 0.2682, 0.2204, 0.63], ["C", "4e", 0.3086, 0.1631, 0.1445], ["C", "4e", 0.445, 0.1333, 0.1569], ["O", "4e", 0.1071, 0.6593, 0.8388], ["O", "4e", 0.1491, 0.6461, 0.3623], ["O", "4e", 0.3131, 0.5707, 0.0608], ["O", "4e", 0.4738, 0.0321, 0.2262], ["O", "4e", 0.4816, 0.7117, 0.3962]]}}, "measured": ["Measured at 295 K: a = 10.834 Å, b = 11.210 Å, c = 6.657 Å and β = 90.70° (Inorganic Chemistry, 2010; COD 4317158). The relaxed volume is 3.9% smaller. In the measured cell, the relaxed fractional coordinates put every atom but H within 0.17 Å of its measured place, and every H within 0.31 Å. A measured place of H is often rough, above all where it was found with X-rays, which hardly see H and put it too near the atom that it is bonded to."], "notes_on_the_results": {"notes": ["DFT reaches this structure both by itself and after a learned potential has taken the relaxation's first steps. No distortion of lower symmetry was looked for, except any that an order of spins or orbitals brings, so the crystal may be unstable against one.", "Through its 1 N and 6 O, Pb shares corners with 2 Pb. That count leaves out C.", "No moments survive from a start with parallel spins.", "The band gap is indirect, from Γ to the zone-boundary point k = (0.5, 0, 0). At their nearest, the two edges' k-points lie 0.29 Å⁻¹ apart. The least direct gap lies at a point near k = (0.3, 0, 0.01). Here k is in the reciprocal axes of the conventional cell."]}, "run_times": {"relaxation_and_ground_state": ["The learned potential PET-MAD, first guess at the structure, which DFT may not use (76 atoms): 43 s on 4 vCPUs (AMD EPYC).", "Our DFT code, r²SCAN+rVV10 single point, 3 runs (76 atoms, 12 k-points): from 11 s to 22 s (spin-polarised) on 16 vCPUs (AMD EPYC), summing to 55 s.", "Our DFT code, r²SCAN+rVV10 relaxation, 3 runs (76 atoms): from 25 s (12 k-points, 9 steps) to 41 s (12 k-points, 12 steps) on 16 vCPUs (AMD EPYC), summing to 91 s.", "Our DFT code, r²SCAN+rVV10 single point with band energies, 3 runs (76 atoms, 12 k-points): from 17 s (bands at 15 k-points) to 37 s (bands at 60 k-points) on 16 vCPUs (AMD EPYC), summing to 78 s.", "Our DFT code, r²SCAN+rVV10+SOC single point with band energies (76 atoms, 12 k-points, bands at 14 k-points): 94 s on 16 vCPUs (Intel Xeon).", "Together these used 88 vCPU-minutes."]}}